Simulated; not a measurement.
{"formula": "Y3O2(SeO3)2Cl", "space_group": "Pnma", "property": "effective masses", "method": {"name": "r²SCAN without spin–orbit coupling or phonons, as the bare bands' conductivity masses, averaged over each edge's carriers at 300 K", "program": "The DFT code and BoltzTraP2 26.3.1", "known_error": "We have no test on bands as narrow as its holes', whose masses depend strongly on the functional, and whose real carriers often hop as small polarons, while in our tests the electrons' masses of 12 semiconductors were 8% off HSE06's."}, "notes": ["A carrier's mass is the harmonic mean over directions.", "The distance to the next band is the least at one k-point, among the states within 0.1 eV of the edge.", "Coordinates of k are in the reciprocal axes of the conventional cell.", "The remaining notes are on the crystal's structure and ground state.", "The gap in r²SCAN is typically 20 to 30% too narrow, by our tests."], "structure": {"cell": {"a": 5.497, "b": 14.66, "c": 11.015}, "sites": [["Y", "4c", 0.0572, 0.25, 0.1466], ["Y", "8d", 0.0693, 0.068, 0.3572], ["Se", "8d", 0.0876, 0.6074, 0.1238], ["Cl", "4c", 0.0744, 0.25, 0.4773], ["O", "8d", 0.0763, 0.1358, 0.9983], ["O", "8d", 0.081, 0.0213, 0.8112], ["O", "8d", 0.1803, 0.0454, 0.5578], ["O", "8d", 0.1908, 0.6531, 0.744]], "relaxed_in": "r²SCAN", "starting_structure": "a calculated one from the Materials Project"}, "values": {"electron_mass_mₑ": 3.0, "electron_masses_by_direction_mₑ": {"along b": 1.4, "along c": 5.5, "along a": 8.1}, "electron_density_of_states_mass_mₑ": 6.1, "effective_density_of_conduction_states_at_300_K_per_cm3": 3.8e+20, "conduction_bottom_at": "near k = (0.07, 0, 0.37)", "distance_to_the_next_conduction_band_eV": 0.0, "hole_mass_mₑ": 4.1, "hole_masses_by_direction_mₑ": {"along b": 1.9, "along a": 8.2, "along c": 13}, "hole_density_of_states_mass_mₑ": 4.6, "effective_density_of_valence_states_at_300_K_per_cm3": 2.5e+20, "valence_top_at": "Γ", "distance_to_the_next_valence_band_eV": 0.0}, "ground_state": {"method": "r²SCAN", "program": "dft", "energy_above_hull_meV_per_atom": 0, "magnetic_order": "none"}, "run_times": {"this_property": ["r²SCAN single point with band energies, 7 runs (56 atoms, 12 k-points): from 12 s (bands at 1 k-point) to 3.1 min (bands at 320 k-points) on 16 vCPUs (AMD EPYC), summing to 12 min.", "BoltzTraP2, band interpolation and Boltzmann transport (56 atoms, 20 bands, 533 irreducible k-points): 9 s on 4 vCPUs (AMD EPYC).", "Together these used 3.3 vCPU-hours."]}}